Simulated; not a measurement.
{"formula": "SnSi7N10", "space_group": "Pc", "property": "refractive index and optical absorption", "method": {"name": "r²SCAN by independent particles, moved to HSE06's gap, without excitons, local fields, phonons or spin–orbit coupling", "program": "dft", "known_error": "In our tests on 54 crystals with direct gaps over 1.2 eV, it missed the refractive index measured below the gap by 3% on average, while Abbe numbers were about a quarter too high, and absorption near the edge was often only half the measured."}, "notes": ["The onsets share the error of HSE06's gap. In our tests on 150 semiconductors to which it gave 1 to 4 eV, HSE06 missed the measured gap by 0.3 eV on average, and was up to about 1 eV too narrow in ionic ones.", "Coordinates of k are in the reciprocal axes of the conventional cell.", "The remaining notes are on the crystal's structure and ground state.", "The gap in r²SCAN is typically 20 to 30% too narrow, by our tests."], "values": {"refractive_index_at_long_wavelengths": 2.07, "electronic_permittivity": 4.28, "refractive_index_at_589_nm": 2.12, "refractive_index_at_589_nm_by_polarisation": {"along b": 2.09, "at 28° from c": 2.11, "at 11° from a": 2.16}, "birefringence_at_long_wavelengths": 0.054, "birefringence_at_589_nm": 0.064, "abbe_number": 28, "onset_of_direct_absorption_at_1_per_μm_eV": 4.2, "onset_above_band_gap_eV": 0.45, "onset_of_direct_absorption_at_10_per_μm_eV": 4.61, "direct_absorption_at_589_nm_per_μm": 0, "efficiency_of_an_ideal_solar_cell_0.5_μm_thick_by_direct_absorption_percent": 0.0}, "structure": {"cell": {"a": 6.811, "b": 6.769, "c": 9.685, "beta": 106.22}, "sites": [["Sn", "2a", 0.0113, 0.0036, 0.0022], ["Si", "2a", 0.1215, 0.4032, 0.4073], ["Si", "2a", 0.3088, 0.3832, 0.7157], ["Si", "2a", 0.3675, 0.0257, 0.3493], ["Si", "2a", 0.4977, 0.3689, 0.0199], ["Si", "2a", 0.5491, 0.0243, 0.6572], ["Si", "2a", 0.6755, 0.3639, 0.3241], ["Si", "2a", 0.8575, 0.379, 0.6417], ["N", "2a", 0.0904, 0.4272, 0.7678], ["N", "2a", 0.1733, 0.1666, 0.368], ["N", "2a", 0.3012, 0.4983, 0.557], ["N", "2a", 0.3228, 0.1292, 0.6952], ["N", "2a", 0.4509, 0.1183, 0.0025], ["N", "2a", 0.5113, 0.4605, 0.8565], ["N", "2a", 0.5691, 0.1354, 0.3022], ["N", "2a", 0.7143, 0.4146, 0.158], ["N", "2a", 0.7466, 0.1638, 0.6553], ["N", "2a", 0.9, 0.3717, 0.4656]], "relaxed_in": "r²SCAN", "starting_structure": "a calculated one from the Alexandria database"}, "ground_state": {"method": "r²SCAN", "program": "dft", "energy_above_hull_meV_per_atom": 101, "magnetic_order": "none"}, "notes_on_the_results": {"notes": ["Every transition is moved up by 0.69 eV, which makes the least direct gap 4.14 eV, as in HSE06. The band gap in HSE06 is 3.76 eV, and without phonons nothing is absorbed between the two.", "The transition across r²SCAN's least direct gap, at the zone-boundary point k = (0, 0.5, 0), is weak: its Kane energy 2|p|²/m is 0.28 eV, as a mean over polarisations. The first transition at that point whose mean Kane energy is 1 eV or more lies 1.23 eV higher.", "Some polarisation reaches 1 per μm at 4.16 eV, and at 4.34 eV all of them do, a spread of 0.18 eV. The first polarisation lies at 32° from c and the last at 43° from c, 75° apart.", "Up to 11 eV, the mean ε₂, smoothed by 0.1 eV, has peaks of 2.6 at 5.0 eV and 3.9 at 6.8 eV."]}, "run_times": {"this_property": ["HSE06 single point with band energies (36 atoms, 12 k-points, bands at 7 k-points): 28 s on 16 vCPUs (AMD EPYC).", "r²SCAN single point with independent-particle optics (36 atoms, 40 k-points, 189 bands, k·p interpolation between the k-points): 46 s on 16 vCPUs (AMD EPYC).", "r²SCAN single point with independent-particle optics (36 atoms, 40 k-points, 1 k-point for the optics, 54 empty bands): 19 s on 16 vCPUs (AMD EPYC).", "Together these used 25 vCPU-minutes."]}}